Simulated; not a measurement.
{"formula": "NaAt·2H2O", "space_group": "P-1", "property": "one free layer's structure and bands, and the energy to peel it off the crystal", "method": {"name": "r²SCAN+rVV10, with HSE06 for the gap that is marked so", "program": "dft", "known_error": "In our tests its exfoliation energies lay within the wide scatter of measurements for three crystals and 35% under the one measurement for a fourth, the gaps of 11 monolayers were on average a fifth narrower than tunnelling spectra give on a substrate (which itself narrows them), and the ionisation energies of three dichalcogenides were within 0.15 eV of the usual values on a substrate, so that with the narrow gaps their affinities came out 0.4 to 0.6 eV too large, while wide-gap BN's ionisation energy was 1.5 eV too small. Those tests were all without HSE06."}, "notes": ["Energies are for each Å² that the layer has in the crystal.", "The layers touch through hydrogen atoms and may be held by hydrogen bonds, which hold none of the crystals in our tests.", "Here k is in the reciprocal vectors of the layer's cell.", "The layer's other figures leave out spin–orbit coupling.", "The layer was relaxed with about 14 Å of vacuum between its images, keeping its symmetry, and wasn't tested for distortions or unstable vibrations.", "The space group and the ground state are the bulk crystal's, as are the sizes of the errors in the later notes, though their warnings about the method hold for the layer too.", "The remaining notes are on the crystal's structure and ground state.", "Nearly all the compounds of At from which the hull is built are copies of like elements' compounds, so a missing competing phase is likelier than usual.", "Spin–orbit coupling, left out unless a result names it, is strong in At. In our r²SCAN tests it raised four astatides' formation energies by 0.2 eV per At atom, lowered KAtF₄'s by as much, and narrowed the astatides' gaps by up to 0.9 eV.", "The gap in r²SCAN+rVV10 is typically 20 to 30% too narrow, by our tests.", "With spin–orbit coupling a gap in r²SCAN+rVV10 is usually too narrow, so it needn't be nearer the real one than the gap without."], "caution": "Some of these results are doubtful; see the notes after them.", "values": {"exfoliation_energy_meV_per_Å2": null, "exfoliation_energy_without_relaxing_the_layer_meV_per_Å2": 25.8, "layer_band_gap_eV": null, "layer_spacing_in_the_crystal_Å": 6.43, "shortest_contact_between_layers_Å": 2.7}, "structure": {"free_layer": {"layer_group_in_its_standard_setting": "c2/m11", "cell": {"a": 5.983, "b": 6.578, "gamma": 117.05}, "columns": ["element", "x", "y", "height_Å"], "atoms": [["Na", 0.1672, 0.3343, 0.0], ["Na", 0.8328, 0.6657, 0.0], ["O", 0.1296, 0.6165, -1.351], ["O", 0.5131, 0.3835, -1.351], ["O", 0.4869, 0.6165, 1.351], ["O", 0.8704, 0.3835, 1.351], ["H", 0.0574, 0.5379, -2.177], ["H", 0.5196, 0.4621, -2.177], ["H", 0.2909, 0.743, -1.601], ["H", 0.5479, 0.257, -1.601], ["H", 0.4521, 0.743, 1.601], ["H", 0.7091, 0.257, 1.601], ["H", 0.4804, 0.5379, 2.177], ["H", 0.9426, 0.4621, 2.177], ["At", 0.7638, 0.0, -2.213], ["At", 0.2362, 0.0, 2.213]], "relaxed_in": "r²SCAN+rVV10"}, "bulk_crystal": {"cell": {"a": 5.896, "b": 7.218, "c": 7.253, "alpha": 109.75, "beta": 98.62, "gamma": 114.21}, "sites": [["Na", "2i", 0.1834, 0.3642, 0.0162], ["O", "2i", 0.2136, 0.7147, 0.2092], ["O", "2i", 0.3828, 0.5139, 0.7954], ["H", "2i", 0.2016, 0.7527, 0.3484], ["H", "2i", 0.2925, 0.3934, 0.6539], ["H", "2i", 0.3792, 0.8409, 0.2274], ["H", "2i", 0.3455, 0.6314, 0.7875], ["At", "2i", 0.1276, 0.8741, 0.7198]], "relaxed_in": "r²SCAN+rVV10", "starting_structure": "a guess, made by putting other elements into another crystal's structure, with its cell estimated from like compounds, by learned potentials and a fit to DFT's volumes"}}, "ground_state": {"method": "r²SCAN+rVV10", "program": "dft", "energy_above_hull_meV_per_atom": 0, "magnetic_order": "none"}, "notes_on_the_results": {"notes": ["As the free layer relaxes it breaks or forms bonds (Na–Na goes from 4.70 to 3.92 Å), so it's no longer the crystal's layer. The state of the free layer is in doubt, since its cell was still changing at our limit on its steps. So the relaxed layer's figures are unreliable, and none is given as a value. Its structure is given as its runs left it.", "The layer's gap comes out indirect, with its valence top at k = (0, 0.5) and its conduction bottom at Γ, but by under 0.1 eV, too little for the method to settle.", "In HSE06, by the DFT code, at the same positions and without spin–orbit coupling, the layer's gap is 4.34 eV, direct or nearly so. The crystal's gap in HSE06 is 3.99 eV.", "In the DFT code's r²SCAN+rVV10, the layer's gap is 3.24 eV with spin–orbit coupling and 3.93 eV without.", "The shortest contact between the crystal's layers is H–At, which may be partly a chemical bond, unlike those in the van der Waals crystals of our tests."]}, "run_times": {"this_property": ["r²SCAN+rVV10 single point, 11 runs (16 atoms, 80 k-points): 6 to 14 s each on 16 vCPUs, summing to 98 s.", "r²SCAN+rVV10 single point, 3 runs (16 atoms, cell with vacuum): from 21 s to 47 s (both of those: 16 k-points) on 4 vCPUs, summing to 97 s.", "r²SCAN+rVV10 relaxation in a fixed cell, 14 runs (16 atoms): from 26 s (16 k-points, cell with vacuum, 3 steps) to 1.8 min (16 k-points, cell with vacuum, 8 steps) on 16 vCPUs, summing to 14 min.", "r²SCAN+rVV10 single point with band energies, 4 runs (16 atoms, 16 k-points, cell with vacuum): from 14 s (bands at 61 k-points) to 29 s (bands at 32 k-points) on 16 vCPUs, summing to 78 s.", "HSE06 single point (16 atoms, 12 k-points, cell with vacuum): 18 s on 32 vCPUs (Intel Xeon).", "HSE06 single point with band energies (16 atoms, 36 k-points, bands at 1 k-point): 15 s on 16 vCPUs (AMD EPYC).", "r²SCAN+rVV10+SOC single point with band energies, 2 runs (16 atoms, 12 k-points, cell with vacuum): 48 s (bands at 12 k-points) and 9.8 min (with a search for the band edges over many further k-points) on 16 vCPUs.", "Together these used 7.7 vCPU-hours."]}}